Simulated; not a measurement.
{"formula": "ZrNi", "space_group": "Pmma", "property": "plasma frequency and Fermi velocity", "method": {"name": "r²SCAN", "program": "The DFT code and BoltzTraP2 26.3.1", "known_error": "In our tests on 28 metals, its plasma frequencies missed the measured ones by 13% in the median and were mostly too high, most of all in the magnets Fe and FeSn, at 1.7 and 2.6 times the measured."}, "notes": ["BoltzTraP2 interpolated the bands from 480 irreducible k-points. The sums over the Fermi surface are at 300 K, without spin–orbit coupling. The plasma frequency is Drude's, unscreened. All electrons are taken to have one mean free path λ, which isn't calculated. Correlations that make electrons heavier are left out."], "structure": {"cell": {"a": 4.203, "b": 3.142, "c": 4.982}, "sites": [["Zr", "2e", 0.25, 0, 0.2342], ["Ni", "2f", 0.25, 0.5, 0.6674]], "relaxed_in": "r²SCAN", "starting_structure": "a calculated one from the Open Quantum Materials Database"}, "values": {"plasma_frequency_eV": 4.16, "rms_fermi_velocity_1e5_m_per_s": 4.59, "resistivity_times_mean_free_path_1e-16_ohm_m2": 13.7, "lowest_plasma_frequency_eV": 3.38, "highest_plasma_frequency_eV": 4.97, "resistivity_times_mean_free_path_along_best_axis_1e-16_ohm_m2": 9.73, "resistivity_times_mean_free_path_along_worst_axis_1e-16_ohm_m2": 21.0}, "ground_state": {"method": "r²SCAN", "program": "dft", "energy_above_hull_meV_per_atom": 75, "magnetic_order": "none"}, "notes_on_the_results": {"notes": ["The plasma frequency is 4.97 eV along b, 3.97 along a and 3.38 along c, with a root mean square of 4.16. On their own k-mesh, these sums have 0.52 states per eV and atom at the Fermi level.", "The resistivity times λ is 9.73 × 10⁻¹⁶ Ω m² along b, 14.7 along a and 21.0 along c, with a harmonic mean of 13.7.", "The remaining notes are on the crystal's structure and ground state.", "The crystal lies 75 meV per atom above another structure of this formula, a measured one (COD 2310219) in space group Cmcm."]}, "run_times": {"this_property": ["r²SCAN single point with band energies, 3 runs (4 atoms, 672 k-points): from 17 s (bands at 320 k-points) to 26 s (bands at 480 k-points) on 4 vCPUs (Intel Xeon), summing to 63 s.", "BoltzTraP2, band interpolation and Boltzmann transport, 2 runs (4 atoms, 4 bands): 4 s (192 irreducible k-points) and 7 s (480 irreducible k-points) on 4 vCPUs (Intel Xeon).", "Together these used 4.9 vCPU-minutes."]}}